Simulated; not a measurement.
{"formula": "Li2BaCl4", "space_group": "I-42d", "property": "relaxed structure and formation energy", "method": {"name": "r²SCAN+rVV10", "program": "dft"}, "notes": ["A learned potential took the relaxation's first steps, and DFT finished it. No distortion of lower symmetry was looked for, except any that an order of spins or orbitals brings, so the crystal may be unstable against one.", "The hull is built from a list of measured and predicted phases of these elements, in the same method. Most of those were relaxed by a learned potential and then loosely by DFT, which in a few left the potential's cell as it was.", "The formation energy is relative to bcc Li, bcc Ba and Cl₂ molecules.", "The gap of a halide in r²SCAN+rVV10 is typically 25 to 35% too narrow, by our tests."], "structure": {"cell": {"a": 9.557, "c": 7.676}, "sites": [["Li", "8d", 0.4378, 0.25, 0.125], ["Ba", "4a", 0, 0, 0], ["Cl", "16e", 0.0422, 0.6929, 0.9036]], "relaxed_in": "r²SCAN+rVV10", "before_relaxation": {"source": "a calculated one from the Alexandria database", "space_group": "I-42d", "cell": {"a": 9.821, "c": 7.693}, "sites": [["Li", "8d", 0.426, 0.25, 0.125], ["Ba", "4a", 0, 0, 0], ["Cl", "16e", 0.0416, 0.6974, 0.9001]]}}, "values": {"formation_energy_eV_per_atom": -2.447, "energy_above_hull_meV_per_atom": 66, "cohesive_energy_eV_per_atom": 3.98, "band_gap_eV": 6.18, "gap_is_direct": true, "least_direct_gap_eV": 6.18, "density_g_per_cm3": 2.78, "volume_Å3_per_atom": 25.04, "magnetic_order": "none", "dimensions_of_bonding": 3, "is_polar": false, "nearest_neighbours_Å": {"Li–Cl": 2.36, "Ba–Cl": 3.05}, "neighbours": {"Li": "4 Cl (2 at 2.36 and 2 at 2.42 Å) [LiCl₄, with angles of 96, 109, 116 and 131°]", "Ba": "8 Cl (4 at 3.05 and 4 at 3.26 Å) [BaCl₈ triangular dodecahedron]", "Cl": "2 Li at 2.36 and 2.42 Å (113° apart) and 2 Ba at 3.05 and 3.26 Å"}, "shortest_distances_of_other_pairs_Å": {"Li–Ba": 3.79, "Li–Li": 3.98}, "lowest_mixture_of_other_formulas": [{"formula": "LiCl", "space_group": "Fm-3m", "share_of_atoms": 0.571, "formation_energy_eV_per_atom": -2.126, "structure_is_from": "the Materials Project"}, {"formula": "BaCl2", "space_group": "Pnma", "share_of_atoms": 0.429, "formation_energy_eV_per_atom": -3.03, "structure_is_from": "the Materials Project"}], "energy_above_that_mixture_meV_per_atom": 66}, "notes_on_the_results": {"notes": ["Through its 4 Cl, Li shares edges with 2 Ba, and corners with 4 Li (Li–Cl–Li 113°) and 4 Ba. Through its 8 Cl, Ba shares edges with 4 Li and 4 Ba, and corners with 8 Li.", "Another structure of this formula, one built by analogy in space group Imma, lies 104 meV per atom above the crystal.", "No moments survive from a start with parallel spins.", "The band gap is direct, at Γ."], "on_the_method": {"known_error": "On compounds with a large volume per atom in our tests, it missed measured formation enthalpies by 0.06 eV per atom and volumes by 1.7% on average. Its competing phases and elements may have used any of our builds. Put on one zero, their energies agreed within 0.13 meV per atom in nine of ten, but about one magnetic run in fifty ended in another state."}}, "run_times": {"relaxation_and_ground_state": ["The learned potential PET-MAD, first guess at the structure, which DFT may not use (14 atoms): 20 s on 4 vCPUs (Intel Xeon).", "r²SCAN+rVV10 single point, 2 runs (14 atoms): 22 s (3×3×3 k-mesh, spin-polarised) and 24 s (5×5×5 k-mesh) on 4 vCPUs (Intel Xeon).", "r²SCAN+rVV10 relaxation (14 atoms, 3×3×3 k-mesh, 6 steps): 18 s on 4 vCPUs (Intel Xeon).", "r²SCAN+rVV10 single point with band energies (14 atoms, 3×3×3 k-mesh, bands at 36 k-points): 5 s on 16 vCPUs (AMD EPYC).", "r²SCAN+rVV10 single point with band energies (14 atoms, 3×3×3 k-mesh, bands at 3 k-points): 10 s on 4 vCPUs (Intel Xeon).", "Together these used 7.6 vCPU-minutes."]}}